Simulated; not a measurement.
{"formula": "CaSnSiO5", "space_group": "C2/c", "property": "the elastic constants, and the bulk, shear and Young's moduli", "method": {"name": "small strains, starting from the crystal as relaxed in PBEsol", "program": "our DFT code", "run_in": "PBEsol", "as_run": ["Our DFT code strained the relaxed crystal, in PBEsol."], "in_general": "The cell is strained slightly along each independent direction, its atoms are relaxed, and the elastic constants are read from the stresses, in the ground state's own method and magnetic order. The moduli are Hill's means for a dense polycrystal at 0 K. They say how a perfect crystal gives at first, and nothing of when it yields or breaks. Our DFT code, VASP or ABINIT gives the forces and stresses, and our own scripts fit the constants to them. Outside our DFT code they also relax the atoms, and they correct VASP's stress for its cutoff."}, "notes": ["Our DFT code strained the relaxed crystal, in PBEsol."], "caution": "Some of these results are doubtful; see the notes after them.", "values": {"bulk_modulus_in_GPa": null, "shear_modulus_in_GPa": null, "Young's_modulus_in_GPa": null}, "structure": {"cell": {"a": 6.691, "b": 8.906, "c": 7.169, "beta": 113.46}, "sites": [["Ca", "4e", 0, 0.338, 0.25], ["Sn", "4a", 0, 0, 0], ["Si", "4e", 0, 0.6815, 0.25], ["O", "4e", 0, 0.0899, 0.25], ["O", "8f", 0.1118, 0.2129, 0.6286], ["O", "8f", 0.1741, 0.4342, 0.9141]], "relaxed_in": "PBEsol", "starting_structure": "a measured one from the Crystallography Open Database"}, "notes_on_the_results": {"notes": ["Stiffness: a strain of about 1% moves atoms by up to 0.25 Å, too far for the stresses to be taken as linear in it, so there are no reliable elastic constants. The crystal is very soft along that motion, or unstable. Atoms of the site Ca move furthest, one of them roughly along c, under the strain ε₅ = −1.5%, ε₆ = +1.5% (x along a and y in the plane of a and b).", "A linear fit to the stresses all the same gives, in GPa, C₁₁ = 173, C₁₂ = 66.6, C₁₃ = 58.7, C₂₂ = 294, C₂₃ = 89.3, C₃₃ = 195, C₄₄ = 37.6, C₅₅ = 77.5, C₆₆ = 6.2, C₁₅ = 36.2, C₂₅ = 4.0, C₃₅ = −12.4, C₄₆ = 28.7 (atoms relaxed under strains of about 1%, x along a and y in the plane of a and b). By those the crystal would be mechanically unstable. These numbers may be far off, and don't count as results."]}, "run_times": {"this_calculation": ["Our DFT code, PBEsol relaxation in a fixed cell for the elastic constants, 8 runs (16 atoms, 100 k-points): from 6 s (5 steps) to 24 s (9 steps) on 16 vCPUs, summing to 1.8 min."]}}